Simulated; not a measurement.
{"formula": "La5Te5S2", "space_group": "C2/m", "property": "electric field gradients and quadrupole couplings", "method": {"name": "r²SCAN+rVV10", "program": "dft", "known_error": "In our tests on 74 crystals, 83 quadrupole couplings of various elements lay typically 10% from the measured ones, and within 25% four times in five, though small ones can be far off."}, "notes": ["The gradients are for atoms at rest. Vzz is the tensor's principal value of largest size. A coupling is the size of eQVzz/h, for the isotope's tabulated quadrupole moment Q (Stone, IAEA, INDC(NDS)-0833, 2021). A site's number counts its element's sites in the structure's order.", "Spin–orbit coupling is left out, which can move the gradients at and beside Te. In our tests it moved some heavy elements' by next to nothing, and Bi's in Bi₂Se₃ by over half.", "At Te1, Te2, Te3 and S, a coarser mesh of k-points may change the gradient by up to a quarter, or by 0.04 × 10²¹ V/m² where it is small."], "caution": "Some of these results are doubtful; see the notes after them.", "structure": {"cell": {"a": 14.693, "b": 4.399, "c": 12.879, "beta": 106.78}, "sites": [["La", "2a", 0, 0, 0], ["La", "4i", 0.1066, 0, 0.4009], ["La", "4i", 0.3248, 0, 0.2005], ["Te", "2d", 0, 0.5, 0.5], ["Te", "4i", 0.2513, 0, 0.6469], ["Te", "4i", 0.3351, 0, 0.945], ["S", "4i", 0.0426, 0, 0.7941]], "relaxed_in": "r²SCAN+rVV10", "starting_structure": "a calculated one from the Alexandria database"}, "values": {"sites": {"La1": {"Vzz_1e21_V_per_m2": -6.26, "asymmetry": 0.19, "Vzz_axis": "at 23° to its shortest bond (to S)", "isotope": "139La", "quadrupole_coupling_size_MHz": 31.2, "highest_NQR_line_MHz": 6.65}, "La2": {"Vzz_1e21_V_per_m2": -3.73, "asymmetry": 0.08, "Vzz_axis": "at 12° to its shortest bond (to S)", "isotope": "139La", "quadrupole_coupling_size_MHz": 18.6, "highest_NQR_line_MHz": 3.98}, "La3": {"Vzz_1e21_V_per_m2": 8.13, "asymmetry": 0.82, "Vzz_axis": "at 74° to its shortest bond (to S)", "isotope": "139La", "quadrupole_coupling_size_MHz": 40.5, "highest_NQR_line_MHz": 8.05}, "Te1": {"Vzz_1e21_V_per_m2": 7.97, "asymmetry": 0.41}, "Te2": {"Vzz_1e21_V_per_m2": -6.05, "asymmetry": 0.12}, "Te3": {"Vzz_1e21_V_per_m2": -2.9, "asymmetry": 0.69}, "S": {"Vzz_1e21_V_per_m2": -1.68, "asymmetry": 0.56, "isotope": "33S", "quadrupole_coupling_size_MHz": 2.83, "highest_NQR_line_MHz": 1.48}}}, "ground_state": {"method": "r²SCAN+rVV10", "program": "dft", "energy_above_hull_meV_per_atom": 41, "magnetic_order": "none"}, "notes_on_the_results": {"notes": ["Where the asymmetry is near 1, Vzz's sign and axis say little."]}, "run_times": {"this_property": ["r²SCAN+rVV10 single point with electric field gradients, 2 runs (12 atoms): 12 s (225 k-points) and 31 s (540 k-points) on 16 vCPUs (AMD EPYC)."]}}